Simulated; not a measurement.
{"formula": "Ba2AlRuO6", "space_group": "R-3m", "property": "magnetic ordering temperature, exchange couplings and magnons", "method": {"name": "r²SCAN linear response, with a classical Monte Carlo", "program": "The DFT code and UppASD 6.0.2", "known_error": "On insulators it came within a fifth of the measured ordering temperature for 10 of 16 in our first test, but within a quarter for only 3 of 11 in a second, where it gave 0.5 to 5 times the measured one."}, "notes": ["The spins are turned slightly, with all the electrons free to relax, and the energy is mapped on E = −Σ J e·e over pairs of unit vectors, so a positive J favours parallel spins.", "The response is on a k-mesh of 108 points, with 212 empty bands and a smearing of 0.05 eV.", "The Curie–Weiss temperature is much rougher than an ordering temperature, and can have the wrong sign where couplings compete.", "A coupling's neighbours are the number of such pairs that an atom of its first site has, on average.", "With the same couplings, quantum spins S would have mean-field and Curie–Weiss temperatures (S + 1)/S times as large as these classical ones.", "An element's sites are numbered as they come in the structure.", "The remaining notes are on the crystal's structure and ground state.", "r²SCAN can choose the wrong magnetic order, or give one to a crystal that really has none."], "caution": "Some of these results are doubtful; see the notes after them.", "structure": {"cell": {"a": 5.692, "c": 27.899}, "sites": [["Ba", "6c", 0, 0, 0.1286], ["Ba", "6c", 0, 0, 0.2857], ["Al", "3a", 0, 0, 0], ["Al", "3b", 0, 0, 0.5], ["Ru", "6c", 0, 0, 0.4084], ["O", "18h", 0.1487, 0.8513, 0.4563], ["O", "18h", 0.1635, 0.8365, 0.039]], "relaxed_in": "r²SCAN", "starting_structure": "a calculated one from the Alexandria database"}, "values": {"neel_temperature_K": null, "mean_field_temperature_K": 186, "curie_weiss_temperature_K": -373, "model_keeps_the_order": true, "magnon_bandwidth_meV": 25, "fastest_magnon_speed_km_per_s": 11, "mean_spins_with_what_they_induce_μB": {"Ru": 2.82}, "chief_couplings": [{"pair": "Ru–Ru", "distance_Å": 5.11, "neighbours": 1, "spins": "opposed", "J_meV": -1.6}, {"pair": "Ru–Ru", "distance_Å": 5.32, "neighbours": 3, "spins": "opposed", "J_meV": -23.5}, {"pair": "Ru–Ru", "distance_Å": 5.69, "neighbours": 6, "spins": "parallel", "J_meV": -4.0}]}, "ground_state": {"method": "r²SCAN", "program": "dft", "energy_above_hull_meV_per_atom": 0, "magnetic_order": "antiferromagnetic"}, "notes_on_the_results": {"notes": ["In this calculation it is an insulator. The moment on O2 (0.19 μB) counts as induced, and not as a spin.", "All of one atom's couplings add up to: Ru +48.0 meV. In such a sum each counts as positive where it favours this order. The model fades them out between 7 and 14 Å, and each sum is of the faded ones, though the chief couplings are given whole. In the model, parallel spins lie 72 meV per spin above this order, with the structure held.", "This order isn't quite stable in the model, but cooling it in UppASD finds nothing that is lower by a thousandth of its energy.", "In a classical Monte Carlo (UppASD) it orders at 46 K, against 186 K in mean field. In two directions or three the order has next to no stiffness against a slow twist, since its couplings are weak there, or cancel. The Monte Carlo's figure then rests on what little holds the order together, and on the shape of the sample that was simulated, so it isn't given as a value. Whether and where the real crystal orders would also depend on quantum fluctuations and on the anisotropy, which is left out.", "The magnons are from linear spin-wave theory without anisotropy. The long waves' speed in the slowest direction couldn't be settled.", "The remaining notes are on the crystal's structure and ground state.", "Without a U, the gap in r²SCAN of a compound with moments on an open d shell can be several times too narrow.", "The ground state leaves out spin–orbit coupling, which is strong on Ru, and can change or remove the moments, and with them the order and any gap."]}, "run_times": {"this_property": ["r²SCAN single point (20 atoms, 64 k-points, spin-polarised, light settings): 15 s on 4 vCPUs (AMD EPYC).", "r²SCAN single point with exchange couplings (20 atoms, 108 k-points, spin-polarised): 2.6 min on 16 vCPUs (AMD EPYC).", "UppASD, classical Heisenberg Monte Carlo temperature scan with the model's ground state and spin waves (2 spins and 85 couplings per cell, supercells of some thousands of spins): 33 s on 16 vCPUs (Intel Xeon).", "Together these used 51 vCPU-minutes."]}}